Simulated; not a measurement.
{"formula": "CaYAsSe", "space_group": "R3m", "property": "relaxed structure and formation energy", "method": {"name": "r²SCAN+rVV10", "program": "dft", "known_error": "On compounds with a large volume per atom in our tests, it missed measured formation enthalpies by 0.06 eV per atom and volumes by 1.7% on average. Its competing phases and elements may have used one too. Put on one zero, their energies agreed within 0.13 meV per atom in nine of ten, but about one magnetic run in fifty ended in another state."}, "notes": ["A learned potential took the relaxation's first steps, and DFT finished it. No distortion of lower symmetry was looked for, except any that an order of spins or orbitals brings, so the crystal may be unstable against one.", "The hull is built from a list of measured and predicted phases of these elements, in the same method. Most of those were relaxed by a learned potential and then loosely by DFT, which in a few left the potential's cell as it was.", "In our tests the cohesive energies of 22 transition metals missed by 0.4 eV per atom on average, and a compound carries its elements' errors in proportion.", "The formation energy is relative to fcc Ca, hcp Y (ferromagnetic in r²SCAN+rVV10, unlike the real metal; the moments lower that metal by about 40 meV per Y atom), grey As and trigonal Se.", "Our list of phases has no other structure of this formula, so none was compared."], "caution": "Some of these results are doubtful; see the notes after them.", "values": {"formation_energy_eV_per_atom": -2.005, "energy_above_hull_meV_per_atom": 79, "cohesive_energy_eV_per_atom": 5.08, "band_gap_eV": 0.78, "gap_is_direct": false, "least_direct_gap_eV": 1.56, "density_g_per_cm3": 4.63, "volume_Å3_per_atom": 25.37, "magnetic_order": "none", "dimensions_of_bonding": 3, "is_polar": true, "nearest_neighbours_Å": {"Y–As": 2.84, "Ca–As": 2.95, "Y–Se": 2.97}, "neighbours": {"Ca": "3 As at 2.95 Å and 3 Se at 3.00 Å [CaAs₃Se₃ octahedron]", "Y": "3 As at 2.84 Å and 3 Se at 2.97 Å [YAs₃Se₃ octahedron]", "As": "3 Y at 2.84 Å and 3 Ca at 2.95 Å", "Se": "3 Y at 2.97 Å and 3 Ca at 3.00 Å"}, "lowest_mixture_of_other_formulas": [{"formula": "YAs", "space_group": "Fm-3m", "share_of_atoms": 0.5, "formation_energy_eV_per_atom": -1.831, "structure_is_from": "the Materials Project"}, {"formula": "CaSe", "space_group": "Fm-3m", "share_of_atoms": 0.5, "formation_energy_eV_per_atom": -2.337, "structure_is_from": "the Materials Project"}], "energy_above_that_mixture_meV_per_atom": 79}, "structure": {"cell": {"a": 4.145, "c": 20.466}, "sites": [["Ca", "3a", 0, 0, 0], ["Y", "3a", 0, 0, 0.4921], ["As", "3a", 0, 0, 0.7506], ["Se", "3a", 0, 0, 0.2446]], "relaxed_in": "r²SCAN+rVV10", "before_relaxation": {"source": "a calculated one from the Alexandria database", "space_group": "R3m", "cell": {"a": 4.174, "c": 20.644}, "sites": [["Ca", "3a", 0, 0, 0], ["Y", "3a", 0, 0, 0.4921], ["As", "3a", 0, 0, 0.7507], ["Se", "3a", 0, 0, 0.2444]]}}, "notes_on_the_results": {"notes": ["Through its 3 As and 3 Se, Ca shares edges with 6 Ca and 6 Y, and corners with 6 Y. Through its 3 As and 3 Se, Y shares edges with 6 Ca and 6 Y, and corners with 6 Ca.", "No moments survive from a start with parallel spins.", "The band gap is indirect, from Γ to the zone-boundary point k = (0, 0.5, 1). The least direct gap lies at the zone-boundary point k = (0, 0.5, 1). Here k is in the reciprocal axes of the conventional cell.", "At its size, the gap in r²SCAN+rVV10 is typically 20 to 40% too narrow, by our tests, and can be under half the real one."]}, "run_times": {"relaxation_and_ground_state": ["The learned potential PET-MAD, first guess at the structure, which DFT may not use (4 atoms): 11 s on 4 vCPUs (Intel Xeon).", "r²SCAN+rVV10 single point, 2 runs (4 atoms): 8 s (108 k-points, spin-polarised) and 9 s (392 k-points) on 4 vCPUs (AMD EPYC).", "r²SCAN+rVV10 relaxation (4 atoms, 196 k-points, 5 steps): 11 s on 4 vCPUs (AMD EPYC).", "r²SCAN+rVV10 single point with band energies, 2 runs (4 atoms, 256 k-points): 10 s (bands at 32 k-points) and 19 s (bands at 150 k-points) on 4 vCPUs (AMD EPYC).", "Together these used 4.5 vCPU-minutes."]}}